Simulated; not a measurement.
{"formula": "AuScS2", "space_group": "R-3m", "property": "lattice thermal conductivity", "of": {"temperature_K": 600}, "method": {"name": "the phonons' Boltzmann equation with three-phonon, four-phonon and isotope scattering, and wave-like tunnelling between branches, on forces from r²SCAN", "program": "Our DFT code, phono3py 4.13 and FourPhonon 1.3, with our own scripts for the force constants", "known_error": "In our test of r²SCAN near 300 K on 7 crystals with such strongly damped phonons, it was typically a factor of 1.4 from the measured value, and mostly too low."}, "notes": ["The crystal is taken as perfectly ordered, and any mixing of its elements on one kind of site, as in a solid solution, would usually lower the conductivity, and greatly if their masses differ widely.", "The conductivity is a mean over directions, for the perfect lattice as it is at 0 K, whether or not that survives to this temperature.", "The force constants were fitted to the forces in 108 randomly displaced supercells, with Born charges found by perturbation theory in our DFT code with r²SCAN.", "The strongest bonds set the cubic forces' share, which says little of a loosely held atom.", "The carriers' medians are weighted by the heat that each mode carries, and that of the free path needn't be the product of the other two. These medians follow whichever modes still carry the heat, so more scattering can raise them.", "Branches are counted from the lowest at each wavevector.", "The phonons' mesh has 3,969 wavevectors, and a listed mode's share of the heat is that of all its equivalent wavevectors together. The modes nearest Γ also stand for the longer waves that the mesh misses, so their shares, and those of the lowest frequencies, depend on the mesh. The four-phonon rates are sampled at random, so the lifetime and share of a mode that is scattered mostly that way can be far off.", "Tunnelling between branches is in the conductivity, and is left out of the shares of the heat and of the medians.", "Wavevectors q are in the reciprocal axes of the conventional cell.", "The values leave out spin–orbit coupling.", "The remaining notes are on the crystal's structure and ground state.", "The gap in r²SCAN is typically 20 to 30% too narrow, by our tests.", "With spin–orbit coupling a gap in r²SCAN is usually too narrow, so it needn't be nearer the real one than the gap without."], "caution": "Some of these results are doubtful; see the notes after them.", "values": {"conductivity_W_per_m_K": 3.5, "conductivity_by_axis_W_per_m_K": {"a": 3.1, "b": 3.1, "c": 4.3}, "isotopically_pure_conductivity_W_per_m_K": 3.5, "conductivity_in_100_nm_grains_W_per_m_K": 2.7, "conductivity_by_axis_within_one_100_nm_grain_W_per_m_K": {"a": 2.5, "b": 2.5, "c": 3.3}, "frequency_below_which_heat_is_carried_in_100_nm_grains_cm-1": {"50%": 67, "90%": 201}, "percent_of_heat_by_the_lowest_three_branches_in_100_nm_grains": 60, "lattice_thermal_diffusivity_mm2_per_s": 2.0, "isochoric_heat_capacity_MJ_per_m3_K": 1.77, "heat_carriers": {"median_free_path_nm": 12, "median_speed_km_per_s": 2.3, "median_lifetime_ps": 6.7, "percent_of_heat_capacity_that_carries_half_the_heat": 3.6}, "frequency_below_which_heat_is_carried_cm-1": {"50%": 45, "90%": 181}, "percent_of_heat_by_frequency_cm-1": {"0 to 25": 19, "25 to 50": 34, "50 to 75": 11, "75 to 100": 12, "100 to 125": 7, "125 to 150": 5, "150 to 175": 3, "175 to 200": 2, "200 to 225": 2, "225 to 250": 2, "over 250": 4}, "percent_of_heat_by_branch": {"1": 18, "2": 18, "3": 32, "4": 8, "5": 14, "6": 4, "7 to 12": 7}, "modes_that_carry_the_most_heat": [{"branch": 3, "at": "q = (1/21, 0, 0)", "equivalent_wavevectors": 6, "frequency_cm-1": 18, "speed_km_per_s": 3.3, "lifetime_ps": 89, "percent_of_heat": 3.4}, {"branch": 3, "at": "q = (0, 1/21, 1/3)", "equivalent_wavevectors": 6, "frequency_cm-1": 35, "speed_km_per_s": 6.2, "lifetime_ps": 17, "percent_of_heat": 2.1}, {"branch": 3, "at": "q = (1/21, 0, 1/3)", "equivalent_wavevectors": 6, "frequency_cm-1": 36, "speed_km_per_s": 6.1, "lifetime_ps": 17, "percent_of_heat": 2.1}, {"branch": 3, "at": "q = (1/21, 1/21, 1/3)", "equivalent_wavevectors": 12, "frequency_cm-1": 39, "speed_km_per_s": 5.0, "lifetime_ps": 14, "percent_of_heat": 1.9}, {"branch": 2, "at": "q = (1/21, 0, 0)", "equivalent_wavevectors": 6, "frequency_cm-1": 10, "speed_km_per_s": 2.0, "lifetime_ps": 100, "percent_of_heat": 1.5}, {"branch": 1, "at": "q = (0, 1/21, 1/3)", "equivalent_wavevectors": 6, "frequency_cm-1": 13, "speed_km_per_s": 2.0, "lifetime_ps": 110, "percent_of_heat": 1.4}, {"branch": 2, "at": "q = (1/21, 0, 1/3)", "equivalent_wavevectors": 6, "frequency_cm-1": 17, "speed_km_per_s": 2.5, "lifetime_ps": 60, "percent_of_heat": 1.2}, {"branch": 2, "at": "q = (0, 1/21, 1/3)", "equivalent_wavevectors": 6, "frequency_cm-1": 17, "speed_km_per_s": 2.6, "lifetime_ps": 49, "percent_of_heat": 1.1}], "heat_capacity_weighted_anharmonic_linewidth_percent_of_frequency": 4.2, "cubic_forces_at_classical_thermal_displacements_percent_of_harmonic": 29, "four_phonon_percent_of_heat_carrying_phonons_scattering": 19, "tunnelling_percent_of_conductivity": 4}, "structure": {"cell": {"a": 3.793, "c": 21.913}, "sites": [["Au", "3a", 0, 0, 0], ["Sc", "3b", 0, 0, 0.5], ["S", "6c", 0, 0, 0.1044]], "relaxed_in": "r²SCAN", "starting_structure": "a calculated one, made by putting other elements into a structure from the Materials Project or the Crystallography Open Database and relaxing it with the learned potential PET-OMat"}, "ground_state": {"method": "r²SCAN", "program": "our DFT code", "energy_above_hull_meV_per_atom": 24, "magnetic_order": "none"}, "repeats": [{"of": "the phonons' Boltzmann equation", "report": ["Lattice thermal conductivity at 600 K: 3.53 W/(m K), as a mean over directions. phono3py solved the phonons' Boltzmann equation with three-phonon and isotope scattering, and FourPhonon's rates of four-phonon scattering. The force constants were fitted to the forces of VASP's r²SCAN in 108 randomly displaced supercells, with Born charges found by perturbation theory in our DFT code with r²SCAN. VASP repeated the displaced supercells, on our DFT code's structure, and its restoring forces differ by 0.5%. The whole fit was made again, to its forces alone.", "It is 3.16 in the plane of a and b, and 4.26 along c.", "The heat capacity is 1.77 MJ/(m³ K). In displacements as large as classical thermal motion's, the cubic forces are 29% of the harmonic ones. The strongest bonds set that figure, which says little of a loosely held atom. Over all the modes, most of which carry little heat, the phonons' widths are on average 4.3% of their frequencies. Four-phonon collisions make 20% of the scattering of those that carry the heat.", "Half of the heat is carried by phonons below 45 cm⁻¹, and nine tenths below 181, in a spectrum that reaches 428 and whose widest gap runs from 350 to 377. Half is carried by free paths of over 12 nm, in modes that hold 3.5% of the heat capacity. Half is carried by phonons that are faster than 2.4 km/s, and half by those that live longer than 5.7 ps. These medians follow whichever modes still carry the heat, so more scattering can raise them.", "It would be 31% higher without four-phonon scattering, the same with one isotope of each element, and the same by relaxation times, which treat every collision as resisting the flow. Tunnelling between modes gives 4% of it, or 0.15 W/(m K), which is left out of the shares of the heat above. Our own correction for the longest sound waves, which phono3py's mesh samples poorly, gives 6% of it. In grains of 100 nm, whose walls scatter every phonon, it is 2.74 W/(m K), or 78% as much. That includes 0.16 W/(m K) of tunnelling, which was calculated again with the walls' scattering added to the modes' widths. Tunnelling isn't calculated again for the mean values without four-phonon scattering and with one isotope of each element, but is held at 0.15 W/(m K).", "At 600 K its phonons are strongly damped. Heat then also shifts their frequencies, which is left out, and can change the value by a third or more.", "Any Born charges are our DFT code's, and the same programs solved the Boltzmann equation for both."], "run_times": {"this_calculation": ["phono3py and FourPhonon, phonon Boltzmann transport with three-phonon scattering and randomly sampled four-phonon processes, after a fit of force constants to given forces (4 atoms, 3,969 three-phonon q-points): 4.7 min on 16 vCPUs (Intel Xeon)."]}}], "notes_on_the_results": {"notes": ["The conductivity would be 29% higher without four-phonon scattering, and unchanged in the relaxation-time approximation.", "Our own correction for the longest sound waves, which phono3py's mesh samples poorly, gives 6% of the conductivity.", "The grains' walls are taken to scatter every phonon. The conductivity in grains includes 0.16 W/(m K) of tunnelling, which was calculated again with the walls' scattering added to the modes' widths. The values by axis within one grain include tunnelling.", "Tunnelling isn't calculated again for the mean values without four-phonon scattering and with one isotope of each element, but is held at 0.15 W/(m K).", "By the fitted force constants, the lowest optical mode at Γ is 77 cm⁻¹, moving the atoms mostly perpendicular to c, with 35% of its kinetic energy on Au, 33% on Sc and 32% on S; and the lowest mode of the waves that double the cell, at q = (0, 1/2, 1), is 19 cm⁻¹, moving the atoms mostly perpendicular to c, with 96% of its kinetic energy on Au. Under 40 cm⁻¹ the fit can be off by tens of cm⁻¹, and can hide a weak instability. A mode can be low because its atoms are heavy, so these shares needn't show which atom is held most loosely.", "At 600 K its phonons are strongly damped. Heat then also shifts their frequencies, which is left out, and can change the value by a third or more.", "A separate calculation of its harmonic spectrum, by frozen waves, found no imaginary mode at its own wavevectors."]}, "run_times": {"this_property": ["Our DFT code, r²SCAN single point, 110 runs: from 6 s (24 atoms, 10 k-points) to 65 s (32 atoms, 24 k-points) on 4 vCPUs, summing to 46 min.", "Our DFT code, r²SCAN single point, 2 runs (32 atoms, 24 k-points): 15 to 18 s each on 16 vCPUs.", "Our DFT code, r²SCAN DFPT permittivity and Born charges with their ground state (4 atoms, 196 k-points, further k-points of its own for the field's response): 22 s on 4 vCPUs (Intel Xeon 6975P-C).", "phono3py and FourPhonon, phonon Boltzmann transport with three-phonon scattering and randomly sampled four-phonon processes, after a fit of force constants to given forces (4 atoms, 3,969 three-phonon q-points): 4.4 min on 16 vCPUs (Intel Xeon)."]}}